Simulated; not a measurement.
{"formula": "Sr3Ga2P4", "space_group": "C2/c", "property": "Seebeck coefficient against doping and temperature", "of": {"carriers": "holes"}, "method": {"name": "Boltzmann equation at a constant relaxation time, on HSE06's bands with spin–orbit coupling, as our own script fitted them to its levels and r²SCAN's", "program": "The DFT code and BoltzTraP2 26.3.1"}, "notes": ["BoltzTraP2 interpolated the bands from 352 k-points that symmetry leaves distinct, and misses further points near the edges by about 2 meV.", "Each mass is that of one parabolic band with as many holes and the same conductivity or Seebeck coefficient.", "The values without an axis are for grains of all orientations side by side. In so low a symmetry the axes are the conductivity's principal ones, which are found anew at each doping and temperature.", "While one sign of carrier conducts, the coefficient depends on how the relaxation time changes with energy, and not on its length. The second set of values has scattering in proportion to the density of states, which in doped crystals missed measurements by more, nearly always falling short, and sometimes had the wrong sign.", "The highest power factor is sought among the dopings of 10¹⁷ to 10²¹ per cm³ that give the coefficient the carriers' own sign, and leave the Fermi level within 0.5 eV of the gap.", "Doping only moves the Fermi level in the static crystal's bands, which is crude at 10²¹ per cm³. Phonon drag and polarons are left out, and whether the crystal can be so doped or so heated isn't calculated.", "The remaining notes are on the crystal's structure and ground state.", "The gap in r²SCAN is typically 20 to 30% too narrow, by our tests."], "caution": "Some of these results are doubtful; see the notes after them.", "values": {"net_doping_per_cm3": [1e+18, 1e+19, 1e+20, 1e+21], "seebeck_coefficient_microvolt_per_K": {"300 K": [394, 206, 71, 27], "600 K": [495, 300, 133, 54], "900 K": [561, 365, 186, 80]}, "seebeck_coefficient_with_scattering_by_density_of_states_microvolt_per_K": {"300 K": [333, 150, 29, -19], "600 K": [426, 233, 69, -18], "900 K": [484, 288, 107, -10]}, "seebeck_coefficient_by_axis_microvolt_per_K": {"best conducting": {"300 K": [392, 203, 66, 24], "600 K": [488, 294, 125, 46], "900 K": [551, 354, 174, 67]}, "second": {"300 K": [402, 214, 79, 24], "600 K": [508, 314, 145, 57], "900 K": [577, 381, 200, 89]}, "third": {"300 K": [397, 210, 77, 36], "600 K": [505, 311, 146, 68], "900 K": [579, 383, 205, 98]}}, "conductivity_over_relaxation_time_1e18_per_ohm_m_s": {"300 K": [0.068, 0.66, 5.2, 26], "600 K": [0.056, 0.55, 4.7, 25], "900 K": [0.047, 0.46, 4.1, 24]}, "conductivity_over_relaxation_time_by_axis_1e18_per_ohm_m_s": {"best conducting": {"300 K": [0.13, 1.3, 9.8, 39], "600 K": [0.11, 1.0, 8.6, 38], "900 K": [0.085, 0.84, 7.3, 36]}, "second": {"300 K": [0.036, 0.35, 3.2, 19], "600 K": [0.033, 0.32, 3.0, 18], "900 K": [0.029, 0.29, 2.7, 18]}, "third": {"300 K": [0.033, 0.32, 2.7, 19], "600 K": [0.029, 0.29, 2.6, 18], "900 K": [0.026, 0.25, 2.4, 17]}}, "undoped_seebeck_coefficient_microvolt_per_K": {"900 K": 280}, "undoped_seebeck_coefficient_with_scattering_by_density_of_states_microvolt_per_K": {"900 K": 751}, "undoped_seebeck_coefficient_by_axis_microvolt_per_K": {"best conducting": {"900 K": 618}, "second": {"900 K": -136}, "third": {"900 K": 43}}, "undoped_conductivity_over_relaxation_time_1e18_per_ohm_m_s": {"900 K": 9.7e-05}, "undoped_conductivity_over_relaxation_time_by_axis_1e18_per_ohm_m_s": {"best conducting": {"900 K": 0.00015}, "second": {"900 K": 8.3e-05}, "third": {"900 K": 6.3e-05}}, "undoped_carriers_of_each_sign_per_cm3": {"900 K": 1300000000000000.0}, "fermi_level_below_the_valence_band_top_eV": {"300 K": [-0.05, 0.01, 0.14, 0.44], "600 K": [-0.17, -0.05, 0.12, 0.42], "900 K": [-0.32, -0.13, 0.07, 0.39]}, "conductivity_mass_in_electron_masses": {"300 K": [0.41, 0.43, 0.54, 1.1], "600 K": [0.5, 0.51, 0.6, 1.1], "900 K": [0.6, 0.61, 0.69, 1.2]}, "seebeck_mass_in_electron_masses": {"300 K": [0.46, 0.47, 0.52, 0.9], "600 K": [0.51, 0.51, 0.55, 0.91], "900 K": [0.56, 0.57, 0.61, 0.93]}, "highest_power_factor_over_relaxation_time_1e10_W_per_m_K2_s": {"300 K": 3.1, "600 K": 8.3, "900 K": 15}, "doping_at_that_power_factor_per_cm3": {"300 K": 3e+19, "600 K": 9e+19, "900 K": 3e+20}, "seebeck_coefficient_at_that_power_factor_microvolt_per_K": {"300 K": 137, "600 K": 140, "900 K": 127}, "gap_of_these_bands_eV": 1.77}, "structure": {"cell": {"a": 13.201, "b": 10.219, "c": 6.661, "beta": 90.41}, "sites": [["Sr", "4e", 0, 0.1003, 0.25], ["Sr", "8f", 0.1235, 0.3712, 0.5393], ["Ga", "8f", 0.2037, 0.1205, 0.9174], ["P", "8f", 0.1194, 0.3231, 0.0224], ["P", "8f", 0.1581, 0.0817, 0.5757]], "relaxed_in": "r²SCAN", "starting_structure": "a calculated one from the Materials Project"}, "ground_state": {"method": "r²SCAN", "program": "dft", "energy_above_hull_meV_per_atom": 0, "magnetic_order": "none"}, "notes_on_the_results": {"notes": ["The bands are r²SCAN's, corrected by a fit to HSE06's own levels at 35 k-points. Near the edges the fit misses a point that is left out of it by about 6 meV, on average.", "The bands have a gap of 1.77 eV, against a gap of 1.43 eV in r²SCAN with spin–orbit coupling.", "Within 0.3 eV of their top, the valence bands have maxima at Γ (one valley).", "The undoped values hang on the gap, and the coefficient above all on the assumption that electrons and holes have the same relaxation time. At 900 K they hold only for a perfect crystal, since a real one's defects can outnumber so few carriers. At 900 K the coefficient can be tens of μV/K off, since the sums count no state over 18 kT from the Fermi level. At 300 and 600 K the gap is too wide for the sums to give them.", "The remaining notes are on the crystal's structure and ground state.", "Learned potentials relaxed some other structures of this formula and put them higher, and DFT didn't calculate them, so one may still be lower."], "on_the_method": {"known_error": "In our only tests with gaps over 1 eV in r²SCAN, on three oxides and TiCoSb, whose gaps reach 2.2 eV, it fell short of all 14 measured coefficients, typically by a third."}}, "run_times": {"this_property": ["r²SCAN+SOC single point with band energies, 7 runs (18 atoms, 24 k-points): from 14 s (bands at 5 k-points) to 97 s (bands at 87 k-points) on 16 vCPUs (AMD EPYC), summing to 7.4 min.", "Gaussian-process model of a hybrid's correction to the bands, 3 runs: 2 to 4 s each on 4 vCPUs (AMD EPYC), summing to 9 s.", "HSE06+SOC single point with band energies, 2 runs (18 atoms, 8 k-points, light settings): 2.2 min (bands at 12 k-points) and 4.0 min (bands at 18 k-points) on 32 vCPUs (AMD EPYC).", "BoltzTraP2, band interpolation and Boltzmann transport (18 atoms, 13 bands, 352 irreducible k-points): 6 s on 4 vCPUs (AMD EPYC).", "BoltzTraP2, band interpolation and search for valleys (18 atoms, 13 bands, 352 irreducible k-points): 4 s on 4 vCPUs (AMD EPYC).", "Together these used 5.3 vCPU-hours."]}}